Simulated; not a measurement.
{"formula": "TeO2", "space_group": "P4_12_12", "property": "the gap in a hybrid made for molecules, with unscreened exchange at long range", "method": {"name": "a long-range corrected hybrid, starting from the crystal as relaxed in r²SCAN", "program": "dft", "settings": {"hybrid": "LC-wPBE"}, "run_in": "LC-ωPBE", "as_run": ["The DFT code calculated the crystal as relaxed in r²SCAN, with no atom moved, in LC-ωPBE, which has no exact exchange at short range and 100% at long range, on PBE."], "in_general": "CAM-B3LYP (Yanai et al., 2004) and LC-ωPBE (Vydrov and Scuseria, 2006) lack a crystal's screening. Spin–orbit coupling and zero-point motion are left out. Allowing for those, in our tests CAM-B3LYP's gaps were 1 to 3 eV too wide in semiconductors and main-group oxides, and LC-ωPBE's 4 to 5, reaching 5 and 7 with partly filled d shells. CAM-B3LYP was within about 1 eV in alkali halides and alkaline-earth fluorides. The DFT code gives the levels and the moments. Our own scripts find the band edges, taking levels between the k-mesh's points from a like hybrid of shorter range."}, "notes": ["The DFT code calculated the crystal as relaxed in r²SCAN, with no atom moved, in LC-ωPBE, which has no exact exchange at short range and 100% at long range, on PBE."], "values": {"band_gap_by_LC-ωPBE_in_eV": 9.22}, "structure": {"cell": {"a": 4.845, "c": 7.7}, "sites": [["Te", "4a", 0.0299, 0.0299, 0], ["O", "8b", 0.1392, 0.2618, 0.1841]], "relaxed_in": "r²SCAN", "starting_structure": "a measured one from the Crystallography Open Database"}, "notes_on_the_results": {"notes": ["Band gap (LC-ωPBE): 9.22 eV, indirect, from a point near k = (0.33, 0, 0) to a point near k = (0.25, 0.25, 0). The least direct gap is 9.27 eV, at a point near k = (0.24, 0.24, 0). r²SCAN's own gap is 3.43 eV, and its least direct gap is 3.50 eV. Here k is in the reciprocal axes of the conventional cell."]}, "run_times": {"this_calculation": ["LC-ωPBE single point (12 atoms, 32 k-points): 56 s on 16 vCPUs (AMD EPYC).", "The DFT code, double-range-separated hybrid single point with band energies (12 atoms, 32 k-points, bands at 2 k-points): 22 s on 16 vCPUs (AMD EPYC).", "Together these used 21 vCPU-minutes."]}}